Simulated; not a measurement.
{"property": "core-level binding energies and their shifts (XPS)", "surface": "bare Ir(111)", "species": "COS (carbonyl sulfide), adsorbed whole. Its C is bonded to 1 Ir of the surface; its O is bonded to 1 Ir of the surface.", "series": ["Core levels after adsorption of COS on the close-packed faces of bare metals, changing the metal"], "slab": "The slab was cut from the bulk crystal, with 4 atomic layers. The lowest 2 are held at the bulk's places. Here its cell has 64 Ir, O, C and S in all, on 1.02 nm², which makes 0.98 of the added species per nm².", "definition": "A binding energy is the energy that takes one electron out of that atom's core shell, with the other electrons relaxed and the nuclei held, as in the main line of an X-ray photoelectron spectrum (XPS). It counts from the Fermi level. For a shift from a gas, the clean face's work function is added. A shift is this line less the other, so that a positive one is a higher binding energy. Its initial-state part is the change in the depth of the shell's Kohn–Sham level without a hole, and its final-state part is the rest, which is negative where the hole is better screened. Satellites, multiplets and vibrations are left out.", "method": "Plane-wave PAW DFT in VASP 6.6.1, in r²SCAN, RPBE and PBEsol, all on that one structure, with a cutoff of 450 eV, real-space projectors, Gaussian smearing of 0.15 eV, a shifted 3×3 mesh, and the Coulomb kernel cut off across the vacuum. The PAW files are Ir, O, C and S_GW. Each energy is the difference of two self-consistent total energies, with and without the hole (ΔSCF). The hole is spherical and has no spin, and the rest of the core is frozen. The runs have no spin. The electron goes to the Fermi level. Our own classical correction, for a charge and its mirror image with the calculated dipole, takes out the repulsion of the hole's periodic images. Charges are Bader's, from critic2, and count the hole's own. They're only a rough guide to a shift, since a hole makes its atom's basin swell, and the border between two atoms of one element moves easily. So a species' gain of Bader electrons overstates what the hole draws from the slab, most of all where its atom is bonded to the surface. A bond here is a distance within about 0.4 Å of the sum of two covalent radii.", "scale": "The calculation gives only differences, so each functional is made to match one measured line of each element, which no shift depends on: O 1s at 539.9 eV in H2O gas (as given by Ozaki et al., 2016); C 1s at 290.84 eV in CH4 gas (as given by Wang and Chong, 2025); S 2p3/2 at 170.2 eV in H2S gas (as given by Jolly, 1980); Ir 4f7/2 at 60.8 eV from the Fermi level in iridium (as given by the X-Ray Data Booklet).", "known_errors": "Our lab check was on faces of metals, clean and with atoms or small molecules. r²SCAN missed 19 measured shifts of the substrate's own top atoms by 0.07 eV on average, or 20% of their mean size (RPBE by 0.06 eV and PBEsol by 0.06 eV), and by 0.1 at most, and had the right sign in 15 of the 15 of 0.2 eV or more. It missed 34 binding energies by 0.20 eV on average, or 0.05% (RPBE by 0.26 eV and PBEsol by 0.27 eV), and by 0.7 at most. In a change of those from one species or surface to another it missed by 0.29 eV, or 23% of the changes' mean size. That met our own marks. It had no case like this one, with such a species on this sort of substrate, so these values' errors may be larger. On the molecules by which we chose the PAW files, r²SCAN's shifts differed on average from those of all-electron PySCF, whose whole core relaxes, by 0.03 eV for O (2%; 8 molecules; 0.05 eV in the final-state part alone), 0.05 eV for C (1%; 10 molecules; 0.03 eV in the final-state part alone) and 0.29 eV for S (6%; 6 molecules; 0.05 eV in the final-state part alone). No all-electron calculation has tested the frozen core of Ir. In tests on Al, Cu or Ru, a line moved by 0.02 eV on average and 0.07 at most with the holes twice as far apart, at the same coverage (6 holes, in PBEsol); by 0.01 eV on average and 0.02 at most with a finer k-mesh (6 holes, in PBEsol); by 0.04 eV on average and 0.14 at most with a cutoff of 600 eV and exact projectors (6 holes, in r²SCAN). At the top of a tall species the holes' distance moved one by 0.11 eV. No thicker slab of a metal was tested. No shift of a surface species from a free molecule was checked against measurements, and such a one also has the error of the face's vacuum level. The lines are for this coverage, and include the field of the species in the other cells. In three PBEsol tests outside metals, a quarter of the coverage moved a line by 0.14 to 0.37 eV, or 14 to 27% of the species' change to the vacuum level. A line also depends on its structure: bonds 0.02 Å shorter moved one molecule's Hf 4f by 0.22 eV.", "substrate": {"about": "Its own lines are of a hole in a supercell of 64 atoms of the bulk crystal, at the slab's calculated lattice. The scales' crystals have lattices of their own, so even a pure metal's line can differ a little from the one that sets its scale.", "binding_energy_eV": {"Ir 4f7/2": {"r²SCAN": 60.81, "RPBE": 60.81, "PBEsol": 60.81}}, "clean_face's_work_function_eV": {"r²SCAN": 5.56, "RPBE": 5.35, "PBEsol": 5.64}, "work_function_with_the_species_in_r²SCAN_eV": 5.35}, "lines": [{"line": "O 1s", "atom": "O1", "which_is": "O in COS, bonded to C, and to Ir of the surface", "atoms_like_it_with_itself": 1, "bond_lengths_ang": {"C": [1.22], "surface Ir": [2.26]}, "height_over_the_clean_face's_outermost_heavy_atom_ang": 2.2, "binding_energy_eV": {"r²SCAN": 531.39, "RPBE": 531.38, "PBEsol": 531.49}, "shifts": [{"from": "free COS's O bonded to C", "eV": {"r²SCAN": -3.47, "RPBE": -3.54, "PBEsol": -3.28}, "initial-state_part_in_r²SCAN_eV": 0.21, "final-state_part_in_r²SCAN_eV": -3.68}], "in_r²SCAN": {"bader_charge_without_and_with_the_hole_e": [-1.1, -0.72], "species'_gain_of_bader_electrons_with_the_hole": 0.76, "correction_for_the_hole's_images_already_included_eV": -0.01}}, {"line": "C 1s", "atom": "C2", "which_is": "C in COS, bonded to O and S, and to Ir of the surface", "atoms_like_it_with_itself": 1, "bond_lengths_ang": {"O": [1.22], "S": [1.67], "surface Ir": [1.98]}, "height_over_the_clean_face's_outermost_heavy_atom_ang": 2.0, "binding_energy_eV": {"r²SCAN": 286.42, "RPBE": 286.27, "PBEsol": 286.43}, "shifts": [{"from": "free COS's C bonded to O and S", "eV": {"r²SCAN": -3.41, "RPBE": -3.41, "PBEsol": -3.16}, "initial-state_part_in_r²SCAN_eV": 0.65, "final-state_part_in_r²SCAN_eV": -4.06}], "in_r²SCAN": {"bader_charge_without_and_with_the_hole_e": [0.55, -0.27], "species'_gain_of_bader_electrons_with_the_hole": 1.02, "correction_for_the_hole's_images_already_included_eV": 0.0}}, {"line": "S 2p3/2", "atom": "S3", "which_is": "S in COS, bonded to C", "atoms_like_it_with_itself": 1, "bond_lengths_ang": {"C": [1.67]}, "height_over_the_clean_face's_outermost_heavy_atom_ang": 2.6, "binding_energy_eV": {"r²SCAN": 161.89, "RPBE": 161.93, "PBEsol": 162.0}, "shifts": [{"from": "free COS's S bonded to C", "eV": {"r²SCAN": -3.24, "RPBE": -3.3, "PBEsol": -3.06}, "initial-state_part_in_r²SCAN_eV": 0.86, "final-state_part_in_r²SCAN_eV": -4.1}], "in_r²SCAN": {"bader_charge_without_and_with_the_hole_e": [0.23, -0.07], "species'_gain_of_bader_electrons_with_the_hole": 0.85, "correction_for_the_hole's_images_already_included_eV": 0.0}}, {"line": "Ir 4f7/2", "atom": "Ir4", "which_is": "surface Ir bonded to 9 Ir, and to C of the species", "atoms_like_it_with_itself": 1, "bond_lengths_ang": {"Ir": "2.74 to 2.87", "species C": [1.98]}, "height_over_the_clean_face's_outermost_heavy_atom_ang": 0.2, "binding_energy_eV": {"r²SCAN": 60.89, "RPBE": 60.87, "PBEsol": 60.87}, "shifts": [{"from": "the substrate's own line", "eV": {"r²SCAN": 0.08, "RPBE": 0.07, "PBEsol": 0.06}, "initial-state_part_in_r²SCAN_eV": -0.09, "final-state_part_in_r²SCAN_eV": 0.17}], "in_r²SCAN": {"bader_charge_without_and_with_the_hole_e": [0.07, -0.09], "correction_for_the_hole's_images_already_included_eV": 0.0}}, {"line": "Ir 4f7/2", "atom": "Ir5", "which_is": "surface Ir bonded to 9 Ir, and to O of the species", "atoms_like_it_with_itself": 1, "bond_lengths_ang": {"Ir": "2.64 to 2.79", "species O": [2.26]}, "height_over_the_clean_face's_outermost_heavy_atom_ang": 0.0, "binding_energy_eV": {"r²SCAN": 60.58, "RPBE": 60.57, "PBEsol": 60.59}, "shifts": [{"from": "the substrate's own line", "eV": {"r²SCAN": -0.23, "RPBE": -0.24, "PBEsol": -0.22}, "initial-state_part_in_r²SCAN_eV": -0.22, "final-state_part_in_r²SCAN_eV": -0.01}], "in_r²SCAN": {"bader_charge_without_and_with_the_hole_e": [0.13, -0.03], "correction_for_the_hole's_images_already_included_eV": 0.0}}], "agreement_of_the_functionals": {"shifts_whose_sign_they_agree_on": 4, "shifts_whose_sign_they_disagree_on": 0, "other_shifts_within_0.1_eV_of_zero_in_one_or_more": 1, "their_mean_span": "0.16 eV, or 8% of the shifts' mean size"}, "clean_face's_top_atoms'_binding_energies_in_r²SCAN_eV": ["Ir bonded to 9 Ir, 0.0 Å deep: 60.34", "Ir bonded to 12 Ir, 2.2 Å deep: 60.96"], "structure": {"about": "In Å, with z along the outward normal. The atoms with lines are numbered, and the rest of the species and the slab's nearest atoms follow.", "cell_ang": [[10.844, 0.0, 0.0], [-5.422, 9.391, 0.0], [0.0, 0.0, 20.0]], "atoms": ["O1 0.00 0.00 0.00", "C2 0.60 1.03 -0.26", "S3 1.38 2.36 0.40", "Ir4 1.10 1.87 -1.99", "Ir5 -0.27 -0.52 -2.18", "Ir -0.24 -2.02 -4.36", "Ir -1.61 -2.83 -2.22", "Ir -1.59 0.31 -4.38", "Ir 1.11 -2.84 -2.22", "Ir 1.12 0.33 -4.35", "Ir -2.98 -0.48 -2.22", "Ir 2.47 4.24 -2.23", "Ir -0.26 4.25 -2.22", "Ir 3.85 1.86 -2.23", "Ir -1.66 1.90 -2.23", "Ir 2.52 -0.51 -2.23", "Ir -0.23 2.64 -4.36", "Ir 2.46 2.65 -4.39"]}, "run_times": ["the ground state of a slab in VASP, in PBEsol and then RPBE and then r²SCAN (67 atoms): 3,149 s on 16 vCPUs (AMD EPYC).", "a core hole of a slab in VASP, in PBEsol and then RPBE and then r²SCAN, 5 runs (67 atoms): 1,526 to 2,924 s each on 16 vCPUs (AMD EPYC)."]}